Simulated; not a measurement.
{"formula": "FeV2O4", "space_group": "Fd-3m", "property": "the elastic constants, and the bulk, shear and Young's moduli", "method": {"name": "small strains, starting from the crystal as relaxed in r²SCAN+D4", "program": "our DFT code", "run_in": "r²SCAN+D4", "as_run": ["Our DFT code strained the relaxed crystal, in r²SCAN+D4."], "in_general": "The cell is strained slightly along each independent direction, its atoms are relaxed, and the elastic constants are read from the stresses, in the ground state's own method and magnetic order. The moduli are Hill's means for a dense polycrystal at 0 K. They say how a perfect crystal gives at first, and nothing of when it yields or breaks. Our DFT code, VASP or ABINIT gives the forces and stresses, and our own scripts fit the constants to them. Outside our DFT code they also relax the atoms, and they correct VASP's stress for its cutoff."}, "notes": ["Our DFT code strained the relaxed crystal, in r²SCAN+D4."], "structure": {"origin_choice": 2, "cell": {"a": 8.355}, "sites": [["Fe", "8a", 0.125, 0.125, 0.125], ["V", "16d", 0.5, 0.5, 0.5], ["O", "32e", 0.2566, 0.2566, 0.2566]], "relaxed_in": "r²SCAN+D4", "starting_structure": "a measured one from the Crystallography Open Database"}, "values": {"bulk_modulus_in_GPa": 206, "shear_modulus_in_GPa": 67, "Young's_modulus_in_GPa": 182}, "notes_on_the_results": {"notes": ["Elastic constants in GPa (atoms relaxed under strains of about 1%, averaged over magnetic domains): C₁₁ = 288, C₁₂ = 164, C₄₄ = 70.9.", "A polycrystal, by Hill's mean: bulk modulus 206 GPa, shear modulus 67.1 GPa, Young's modulus 182 GPa, Poisson's ratio 0.35.", "A scan of these strained cells with the program dftd4 found no sharp step in D4."]}, "run_times": {"this_calculation": ["Our DFT code, r²SCAN+D4 relaxation in a fixed cell for the elastic constants, 5 runs (14 atoms, 12×12×12 k-mesh, spin-polarised): from 2.2 min (1 step) to 16 min (5 steps) on 16 vCPUs, summing to 50 min.", "dftd4, D4 dispersion coefficients under strain (14 atoms): 1 s on 4 vCPUs (Intel Xeon).", "Together these used 13 vCPU-hours."]}}